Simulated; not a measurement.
{"molecule": "Ni(CO)3(SMe2)", "what": "How tricarbonyl(dimethyl sulfide)nickel ionises, takes up an electron and breaks into ions, in the gas", "formula": "C5H6NiO3S", "ligands": {"CO": "carbonyl", "SMe2": "dimethyl sulfide"}, "about": "Each species is calculated as one molecule in vacuum, in its lowest form found. Molecules are chosen to fill series, and some have never been made.", "series": ["The ions of M(CO)3(SMe2), in the gas", "The ions of Ni(CO)3L (L neutral), in the gas", "Ions by the loss of CO from M(CO)3(SMe2), in the gas", "Ions by the loss of CO from Ni(CO)3L (L neutral), in the gas", "Ions by the loss of SMe2 from M(CO)3(SMe2), in the gas", "Ions by the loss of L from Ni(CO)3L (L neutral), in the gas"], "method": {"program": "PySCF 2.15.1, with density fitting. Our own code converges most of its orbitals, by direct minimisation, moves the atoms, and does some of its sums in a faster order.", "structures": "Relaxed in ωB97X-D3(BJ) and def2-TZVP (def2-SVP on C and H past 12 atoms), with core potentials beyond Kr, and with diffuse s and p functions for an anion. Differences of its forces gave the harmonic vibrations. Hirshfeld's charges and spins rest on spherical, spin-restricted Hartree–Fock atoms in their ground configurations, with fractional fillings.", "search": "A neutral's shapes, conformers and spins were searched with the learned potential OrbMol-v2, and then with DFT. Each ion was relaxed in its likely spins, first in def2-SVP, from the neutral's structure, from forms that the potential proposed and, with up to 8 atoms, from stretched and bent ones. It's the lowest form that any start reached, even if its bonds changed. Other isomers weren't searched for, and may lie lower. DFT then also relaxed Ni(CO)3(SMe2)⁻ and Ni(CO)2(SMe2)⁻ from the potential's forms with an S–C bond of the dimethyl sulfide broken. No neutral had such a start, so an affinity to one of those forms includes the energy of its change of bonds. Whatever its spin, such a further form is given only if, with the shared terms, it's over 0.05 eV below the first in ωB97M-V, and below it in another functional too.", "energies": "Differences of single points on those structures, with all electrons and scalar relativity (X2C), in x2c-TZVPPall with diffuse s, p and d functions (on H, x2c-TZVPall with a diffuse s). Each electronic state is the lowest found in ωB97X-D3(BJ), and the other methods start from it. Open shells are unrestricted, and so is a singlet where that was found to lower it. The main method is ωB97M-V, whose VV10 term is added after convergence, and B2GP-PLYP is a double hybrid. Each species has the spin that is lowest in ωB97M-V, unless all three other functionals put another lower. PBE0, and r²SCAN more so, tend to spread a hole or an extra electron too widely, which makes such ions too stable. An anion counts only if it holds its electron, in ωB97M-V and at its own structure, since the energy of one that doesn't depends on the basis.", "shared_terms": "Every method's value includes the same spin–orbit shift, from two-component X2C with Boettger's screening, in a split-valence basis, with 30% exact and 70% non-collinear Slater exchange, whose spin part is scaled where a transition metal's spin would otherwise change. In tests that scaling itself lowered a state by up to 0.14 eV (2% of an ionisation energy), and which states had it isn't recorded. The shift can also miss much of a degenerate level's lowering, which matters most in small radicals of heavy metals. Adiabatic values and thresholds are for 0 K, with the same unscaled zero-point energies. Vertical ones have none. An affinity is positive where the anion lies below the neutral.", "neutrals_whose_search_was_refined_in_PBE0-D3(BJ)_in_dft": ["Ni(CO)3(SMe2)", "Ni(CO)2(SMe2)", "CO", "Ni(CO)3", "Me2S"]}, "checks_against_measurements": ["On 24 measured vertical ionisation energies of transition metals' compounds (d⁰ and d¹⁰ halides and oxides, metallocenes and two carbonyls), ωB97M-V is off by a mean of 0.22 eV (2.3%), which passes the limit of 5% that was set beforehand, as do its trends. It had no case like this one, so this counts as unchecked.", "On 23 measured adiabatic ionisation energies of transition metals' compounds (small oxides, carbonyls, Cp compounds and three monofluorides), ωB97M-V is off by a mean of 0.22 eV (2.9%), which passes the limit of 5% that was set beforehand, as do its trends. It had no case like this one, so this counts as unchecked.", "On 36 measured adiabatic electron affinities of transition metals' compounds (mostly oxides and carbonyls, with only two halides), ωB97M-V is off by a mean of 0.20 eV (9.8%), which passes the limit of 12% that was set beforehand, as do its trends. It had no case like this one, so this counts as unchecked.", "On 14 measured vertical detachment energies (two thirds of them of metal halides' closed-shell anions), ωB97M-V is off by a mean of 0.13 eV (2.7%), but that is too few to judge. It gave no value for 1 more. Its mean signed error is -2.0%, and its largest is 0.22 eV. Its differences between related molecules are 17% off, and 5 of the 5 that are clearly not zero have the right sign. The other methods' mean errors are PBE0-D3(BJ) 11.1% on 14, r²SCAN-D4 15.0% on 14, B2GP-PLYP-D3(BJ) 5.4% on 14, CCSD(T) 1.2% on 14.", "On 16 measured thresholds of dissociative ionisation (of halomethanes, three hydrides and three carbonyls), ωB97M-V is off by a mean of 0.25 eV (2.1%), which passes the limit of 3% that was set beforehand, as do its trends. It had no case like this one, so this counts as unchecked.", "Vertical affinities and the other thresholds have no check of their own."], "check_of_the_search": "120 of these molecules, of up to 25 atoms, were drawn at random and calculated again from other starts, with twice the search. Of 63 main-group ones, 59 kept their ionisation energies and adiabatic affinity within 0.05 eV (about 0.5% of an ionisation energy), and in 1 a value changed by over 0.2 eV or only one search found the ion. Of 57 with a transition metal, 54 kept their ionisation energies and adiabatic affinity within 0.05 eV (about 0.5% of an ionisation energy), and in none a value changed by over 0.2 eV or only one search found the ion.", "check_in_a_second_code": "Psi4 1.11 repeated ωB97M-V's single points for 56 small molecules drawn at random, from its own first guess and with no search for the electronic state. Of 99 adiabatic ionisation energies and affinities, 88 agree within 0.02 eV (about 0.2% of an ionisation energy, or 1% of an affinity), and 9 differ by over 0.1 eV. In 8 of those Psi4's total energies are the higher, as they would be if it stopped in a higher state. The median difference is 0.3 meV. ", "doubts": ["Some of these results are doubtful; see the notes after them."], "ionisation": {"vertical_ionisation_energy": {"eV": {"ωB97M-V": 7.39, "PBE0-D3(BJ)": 7.48, "r²SCAN-D4": 7.8, "B2GP-PLYP-D3(BJ)": 9.52}, "agreement": "They agree on its sign, and span 2.13 eV (29% of ωB97M-V's).", "of_which_eV": {"spin–orbit": -0.01}}, "adiabatic_ionisation_energy": {"eV": {"ωB97M-V": 6.8, "PBE0-D3(BJ)": 7.04, "r²SCAN-D4": 7.68, "B2GP-PLYP-D3(BJ)": 9.19}, "agreement": "They agree on its sign, and span 2.39 eV (35% of ωB97M-V's).", "of_which_eV": {"zero-point": -0.03, "spin–orbit": 0.0}}, "the_ion's_relaxation_from_the_neutral's_structure_in_ωB97M-V_eV": -0.56, "the_orbital_that_is_emptied_in_ωB97M-V": {"percent_on": {"Ni 3d": 69, "C 2p": 10, "S 3p": 8, "O 2p": 6}, "rms_radius_Å": 1.4, "without_that_electron_it_is_a": "doublet"}}, "attachment": {"adiabatic_electron_affinity": {"the_ion_is": "rearranged", "eV": {"ωB97M-V": 0.65, "PBE0-D3(BJ)": 0.82, "r²SCAN-D4": 0.85, "B2GP-PLYP-D3(BJ)": -1.55}, "agreement": "They disagree on its sign, and span 2.40 eV (369% of ωB97M-V's).", "of_which_eV": {"zero-point": 0.07, "spin–orbit": 0.0}}, "anion's_vertical_detachment_energy": {"the_ion_is": "rearranged", "eV": {"ωB97M-V": 2.56, "PBE0-D3(BJ)": 2.45, "r²SCAN-D4": 2.28, "B2GP-PLYP-D3(BJ)": 2.53}, "agreement": "They agree on its sign, and span 0.28 eV (11% of ωB97M-V's).", "of_which_eV": {"spin–orbit": 0.0}}, "the_extra_electron's_orbital_in_the_relaxed_anion_in_ωB97M-V": {"percent_on": {"C 2p": 34, "O 2p": 25, "C 2s": 12, "Ni 3d": 12, "S 3p": 8, "beyond the free atoms' filled and partly filled shells": 7}, "rms_radius_Å": 2.2, "note": "One of the two states is a broken-symmetry singlet, which can make this orbital too local.", "without_that_electron_it_is_a": "singlet"}, "notes": ["At the neutral's structure, Ni(CO)3(SMe2)⁻ isn't bound in these calculations, so no vertical affinity is given.", "Ni(CO)3(SMe2)⁻ has 1 stretched or broken C–S bond (3.72 Å) and 1 new C–C contact at a bonding distance (1.53 Å).", "A spectrum is unlikely to show the adiabatic value, since that form is so unlike the neutral, and a barrier may lie between them.", "In ωB97M-V a doublet form of Ni(CO)3(SMe2)⁻ with its dimethyl sulfide whole, in loosely held pieces, lies 0.24 eV higher at 0 K, and gives an affinity of 0.41 eV.", "With its dipole of 3.8 D in ωB97M-V, the neutral may hold an electron very weakly at its own structure, farther out than these bases reach."]}, "breaking": {"a_threshold_is": "The least energy that an electron has to bring, for two parts at rest in their lowest forms. An ion can appear later than that, since no barrier or rate of breaking is calculated, and attachment happens only at the molecule's resonances, which aren't calculated either. A negative threshold means that the step gives out energy. To break a bond into neutrals or an ion pair, an electron usually has to excite the molecule first, which can take several eV more than the energy given. Only the breaks that are listed were calculated, and another, such as one within a ligand or the loss of H2 or HX, may need less.", "breaks": [{"parts": [{"species": "Ni(CO)2(SMe2)", "name": "dicarbonyl(dimethyl sulfide)nickel", "spins": {"Ni(CO)2(SMe2)": "singlet", "Ni(CO)2(SMe2)⁺": "doublet", "Ni(CO)2(SMe2)⁻": "doublet"}, "in_ωB97M-V_eV": {"adiabatic ionisation energy": 6.54, "adiabatic electron affinity, to Ni(CO)2(SMe2)⁻ (rearranged)": 1.0}, "notes": ["Ni(CO)2(SMe2)⁻ has 1 stretched or broken C–S bond (3.90 Å) and 1 new Ni–C contact at a bonding distance (2.05 Å).", "In ωB97M-V a doublet form of Ni(CO)2(SMe2)⁻ with its dimethyl sulfide whole lies 0.95 eV higher at 0 K, and gives an affinity of 0.06 eV."]}, {"species": "CO", "name": "carbon monoxide", "spins": {"CO": "singlet", "CO⁺": "doublet"}, "in_ωB97M-V_eV": {"adiabatic ionisation energy": 14.21}, "notes": ["No form of CO⁻ was found that holds its electron and lies less than 1 eV above CO, in ωB97X-D3(BJ) and without zero-point energy."]}], "thresholds": [{"bond dissociation energy at 0 K": "Ni(CO)3(SMe2) → Ni(CO)2(SMe2) + CO", "eV": {"ωB97M-V": 0.95, "PBE0-D3(BJ)": 1.13, "r²SCAN-D4": 1.38, "B2GP-PLYP-D3(BJ)": 1.57}, "agreement": "They agree on its sign, and span 0.62 eV (65% of ωB97M-V's).", "of_which_eV": {"zero-point": -0.08, "spin–orbit": 0.0}}, {"dissociative ionisation": "e⁻ + Ni(CO)3(SMe2) → Ni(CO)2(SMe2)⁺ + CO + 2 e⁻", "eV": {"ωB97M-V": 7.49, "PBE0-D3(BJ)": 7.86, "r²SCAN-D4": 8.78, "B2GP-PLYP-D3(BJ)": 10.06}, "agreement": "They agree on its sign, and span 2.57 eV (34% of ωB97M-V's).", "of_which_eV": {"zero-point": -0.1, "spin–orbit": 0.0}, "dissociation_energy_of_Ni(CO)3(SMe2)⁺_into_these_in_ωB97M-V_eV": 0.69}, {"dissociative ionisation": "e⁻ + Ni(CO)3(SMe2) → Ni(CO)2(SMe2) + CO⁺ + 2 e⁻", "eV": {"ωB97M-V": 15.16, "PBE0-D3(BJ)": 15.1, "r²SCAN-D4": 15.21, "B2GP-PLYP-D3(BJ)": 15.59}, "agreement": "They agree on its sign, and span 0.49 eV (3% of ωB97M-V's).", "of_which_eV": {"zero-point": -0.08, "spin–orbit": 0.0}, "dissociation_energy_of_Ni(CO)3(SMe2)⁺_into_these_in_ωB97M-V_eV": 8.36}, {"dissociative attachment": "e⁻ + Ni(CO)3(SMe2) → Ni(CO)2(SMe2)⁻ (rearranged) + CO", "eV": {"ωB97M-V": -0.05, "PBE0-D3(BJ)": 0.16, "r²SCAN-D4": 0.28, "B2GP-PLYP-D3(BJ)": 2.28}, "agreement": "They leave its sign open, as one is within 0.05 eV of zero, and span 2.33 eV.", "of_which_eV": {"zero-point": -0.23, "spin–orbit": 0.0}, "dissociation_energy_of_Ni(CO)3(SMe2)⁻_into_these_in_ωB97M-V_eV": 0.6}, {"ion pair": "e⁻ + Ni(CO)3(SMe2) → Ni(CO)2(SMe2)⁻ (rearranged) + CO⁺ + e⁻", "eV": {"ωB97M-V": 14.16, "PBE0-D3(BJ)": 14.14, "r²SCAN-D4": 14.11, "B2GP-PLYP-D3(BJ)": 16.31}, "agreement": "They agree on its sign, and span 2.20 eV (16% of ωB97M-V's).", "of_which_eV": {"zero-point": -0.22, "spin–orbit": 0.0}}]}, {"parts": [{"species": "Ni(CO)3", "name": "tricarbonylnickel", "spins": {"Ni(CO)3": "singlet", "Ni(CO)3⁺": "doublet", "Ni(CO)3⁻": "doublet"}, "in_ωB97M-V_eV": {"adiabatic ionisation energy": 7.57, "adiabatic electron affinity": 0.89}}, {"species": "Me2S", "name": "dimethyl sulfide", "spins": {"Me2S": "singlet", "Me2S⁺": "doublet"}, "in_ωB97M-V_eV": {"adiabatic ionisation energy": 8.57}, "notes": ["No form of Me2S⁻ was found that holds its electron and lies less than 1 eV above Me2S, in ωB97X-D3(BJ) and without zero-point energy."]}], "thresholds": [{"bond dissociation energy at 0 K": "Ni(CO)3(SMe2) → Ni(CO)3 + Me2S", "eV": {"ωB97M-V": 0.74, "PBE0-D3(BJ)": 0.85, "r²SCAN-D4": 1.03, "B2GP-PLYP-D3(BJ)": 1.33}, "agreement": "They agree on its sign, and span 0.59 eV (80% of ωB97M-V's).", "of_which_eV": {"zero-point": -0.06, "spin–orbit": 0.0}}, {"dissociative ionisation": "e⁻ + Ni(CO)3(SMe2) → Ni(CO)3⁺ + Me2S + 2 e⁻", "eV": {"ωB97M-V": 8.3, "PBE0-D3(BJ)": 8.7, "r²SCAN-D4": 9.68, "B2GP-PLYP-D3(BJ)": 10.89}, "agreement": "They agree on its sign, and span 2.59 eV (31% of ωB97M-V's).", "of_which_eV": {"zero-point": -0.08, "spin–orbit": 0.0}, "dissociation_energy_of_Ni(CO)3(SMe2)⁺_into_these_in_ωB97M-V_eV": 1.5}, {"dissociative ionisation": "e⁻ + Ni(CO)3(SMe2) → Ni(CO)3 + Me2S⁺ + 2 e⁻", "eV": {"ωB97M-V": 9.3, "PBE0-D3(BJ)": 9.28, "r²SCAN-D4": 9.41, "B2GP-PLYP-D3(BJ)": 9.84}, "agreement": "They agree on its sign, and span 0.56 eV (6% of ωB97M-V's).", "of_which_eV": {"zero-point": -0.1, "spin–orbit": 0.0}, "dissociation_energy_of_Ni(CO)3(SMe2)⁺_into_these_in_ωB97M-V_eV": 2.5}, {"dissociative attachment": "e⁻ + Ni(CO)3(SMe2) → Ni(CO)3⁻ + Me2S", "eV": {"ωB97M-V": -0.15, "PBE0-D3(BJ)": -0.36, "r²SCAN-D4": -0.45, "B2GP-PLYP-D3(BJ)": 0.44}, "agreement": "They disagree on its sign, and span 0.89 eV (593% of ωB97M-V's).", "of_which_eV": {"zero-point": -0.07, "spin–orbit": 0.0}, "dissociation_energy_of_Ni(CO)3(SMe2)⁻_into_these_in_ωB97M-V_eV": 0.5}, {"ion pair": "e⁻ + Ni(CO)3(SMe2) → Ni(CO)3⁻ + Me2S⁺ + e⁻", "eV": {"ωB97M-V": 8.41, "PBE0-D3(BJ)": 8.08, "r²SCAN-D4": 7.93, "B2GP-PLYP-D3(BJ)": 8.96}, "agreement": "They agree on its sign, and span 1.03 eV (12% of ωB97M-V's).", "of_which_eV": {"zero-point": -0.11, "spin–orbit": 0.0}}]}], "notes": ["In ωB97M-V the lowest dissociative ionisation here is e⁻ + Ni(CO)3(SMe2) → Ni(CO)2(SMe2)⁺ + CO + 2 e⁻, at 7.49 eV. Another is lower in B2GP-PLYP-D3(BJ).", "In ωB97M-V the lowest dissociative attachment here is e⁻ + Ni(CO)3(SMe2) → Ni(CO)3⁻ + Me2S, at -0.15 eV. It's the lowest in the other methods too."]}, "structures": [{"species": "Ni(CO)3(SMe2)", "spin": "singlet", "in_ωB97X-D3(BJ)": {"parts": [{"part": "Ni", "count": 1, "Hirshfeld_charge_e": -0.12}, {"part": "CO", "count": 3, "distances_Å": {"Ni–C": 1.814}, "Hirshfeld_charge_e": -0.03}, {"part": "SMe2", "count": 1, "distances_Å": {"Ni–S": 2.293}, "Hirshfeld_charge_e": 0.22}], "angles_degrees": {"C–Ni–C": [112, 113], "C–Ni–S": [105, 106]}, "zero_point_energy_eV": 2.779, "atoms_Å": "Ni 0.000 0.000 0.000; C -0.751 -0.838 1.423; O -1.217 -1.350 2.330; C -0.926 1.480 -0.493; O -1.502 2.420 -0.787; C 1.776 0.299 0.201; O 2.901 0.470 0.309; C 0.955 -2.820 -1.370; S -0.150 -1.462 -1.761; C 0.766 -0.708 -3.107; H 0.529 -3.347 -0.506; H 1.952 -2.442 -1.101; H 1.027 -3.514 -2.220; H 1.769 -0.408 -2.771; H 0.840 -1.401 -3.958; H 0.211 0.188 -3.415"}}, {"species": "Ni(CO)3(SMe2)⁺", "spin": "doublet", "⟨S²⟩_in_ωB97M-V": 0.76, "starts_relaxed": {"by the learned potential": 24, "by DFT": 3}, "in_ωB97X-D3(BJ)": {"parts": [{"part": "Ni", "count": 1, "Hirshfeld_charge_e": 0.08, "Hirshfeld_spin": 0.88}, {"part": "CO", "count": 2, "distances_Å": {"Ni–C": 1.947}, "Hirshfeld_charge_e": 0.17, "Hirshfeld_spin": 0.01}, {"part": "CO", "count": 1, "distances_Å": {"Ni–C": 1.974}, "Hirshfeld_charge_e": 0.2, "Hirshfeld_spin": 0.03}, {"part": "SMe2", "count": 1, "distances_Å": {"Ni–S": 2.285}, "Hirshfeld_charge_e": 0.39, "Hirshfeld_spin": 0.06}], "angles_degrees": {"C–Ni–C": [101, 121], "C–Ni–S": [103, 131]}, "zero_point_energy_eV": 2.748, "atoms_Å": "Ni 0.000 0.000 0.000; C 0.480 1.693 0.832; O 0.816 2.682 1.249; C -1.902 -0.136 0.508; O -2.972 -0.257 0.825; C -0.123 -0.162 -1.937; O -0.131 -0.203 -3.061; C 3.071 -0.372 1.329; S 1.795 -1.323 0.497; C 2.647 -1.827 -1.001; H 2.648 -0.007 2.275; H 3.404 0.472 0.711; H 3.919 -1.034 1.553; H 3.508 -2.452 -0.727; H 2.981 -0.956 -1.581; H 1.946 -2.432 -1.593"}}, {"species": "Ni(CO)3(SMe2)⁻", "spin": "doublet", "⟨S²⟩_in_ωB97M-V": 0.77, "starts_relaxed": {"by the learned potential": 20, "by DFT": 3}, "in_ωB97X-D3(BJ)": {"parts": [{"part": "Ni", "count": 1, "Hirshfeld_charge_e": -0.04, "Hirshfeld_spin": 0.68}, {"part": "CO", "count": 2, "distances_Å": {"Ni–C": 1.813}, "Hirshfeld_charge_e": -0.09, "Hirshfeld_spin": 0.04}, {"part": "CO", "count": 1, "distances_Å": {"Ni–C": 1.989}, "Hirshfeld_charge_e": -0.32, "Hirshfeld_spin": 0.11}, {"part": "SMe2", "count": 1, "distances_Å": {"Ni–S": 2.251}, "Hirshfeld_charge_e": -0.47, "Hirshfeld_spin": 0.14}], "angles_degrees": {"C–Ni–C": [93, 94, 124], "C–Ni–S": [112, 119]}, "zero_point_energy_eV": 2.708, "atoms_Å": "Ni 0.000 0.000 0.000; C -0.253 -0.639 -1.678; O -0.300 -1.125 -2.717; C -1.115 -0.325 1.403; O -1.724 -0.641 2.322; C 1.246 -1.475 0.476; O 1.004 -2.657 0.678; C 2.697 -0.993 0.584; S 0.750 2.123 0.002; C 1.555 2.324 -1.613; H 2.749 -0.138 1.276; H 3.016 -0.608 -0.399; H 3.366 -1.810 0.907; H 0.847 2.150 -2.439; H 1.953 3.348 -1.716; H 2.395 1.621 -1.734"}}], "notes_on_the_results": {"doubts": ["ωB97M-V lies 0.39 eV outside the other functionals' range for e⁻ + Ni(CO)3(SMe2) → Ni(CO)3⁺ + Me2S + 2 e⁻ (and over 0.3 eV for 1 more threshold), so the main value is unsure. In smaller compounds of transition metals where it did so, CCSD(T) usually lay towards the others.", "The double hybrid lies 2.21 eV outside the other functionals' range for the adiabatic electron affinity (and over 0.6 eV for the adiabatic ionisation energy, the vertical ionisation energy and 4 thresholds). Either side may be wrong, as where one determinant describes a species badly.", "The methods disagree on the form of Ni(CO)3(SMe2)⁻: another is lower in B2GP-PLYP-D3(BJ), by up to 1.36 eV.", "The methods disagree on the form of Ni(CO)2(SMe2)⁻: another is lower in PBE0-D3(BJ), by up to 0.11 eV.", "In the reference determinant of B2GP-PLYP-D3(BJ), Ni(CO)3⁻ is a mixture of spins (⟨S²⟩ is 0.99, against 0.75 for a pure doublet), which makes B2GP-PLYP-D3(BJ) less sure.", "In ωB97M-V, Ni(CO)3(SMe2) at the anion's structure is a mixture of spins (⟨S²⟩ is 0.38, against 0.00 for a pure singlet), and no energy is corrected for that."]}, "run_times": ["ωB97X-D3(BJ) relaxations of a neutral species, with its vibrations, and its single points in four functionals and with spin–orbit coupling, and its ions at that structure, its Hartree–Fock orbitals and its dipole in small fields, in PySCF, 3 runs (7 to 16 atoms): 522 to 1,777 s each on 8 vCPUs (AMD EPYC).", "search over the ions' shapes, conformers and spins, with the learned potential OrbMol-v2, 4 runs (7 to 16 atoms): 24 to 108 s each on 4 vCPUs (AMD EPYC).", "ωB97X-D3(BJ) relaxations of a cation, with its vibrations, and its single points in four functionals and with spin–orbit coupling, in PySCF, 3 runs (7 to 16 atoms): 1,022 to 1,797 s each on 8 vCPUs (AMD EPYC).", "ωB97X-D3(BJ) relaxations of an anion, with its vibrations, and its single points in four functionals and with spin–orbit coupling, in PySCF, 6 runs (7 to 16 atoms): 696 to 2,081 s each on 8 vCPUs (AMD EPYC, Intel Xeon).", "ωB97X-D3(BJ) relaxations of a neutral species, with its vibrations, and its single points in four functionals and with spin–orbit coupling, and its ions at that structure, its Hartree–Fock orbitals and its dipole in small fields, in PySCF, 2 runs (2 to 9 atoms): 21 to 157 s each on 4 vCPUs (AMD EPYC).", "ωB97X-D3(BJ) relaxations of a cation, with its vibrations, and its single points in four functionals and with spin–orbit coupling, in PySCF, 2 runs (2 to 9 atoms): 26 to 149 s each on 4 vCPUs (AMD EPYC).", "ωB97X-D3(BJ) relaxations of an anion, in PySCF, 2 runs (2 to 9 atoms): 14 to 109 s each on 4 vCPUs (AMD EPYC).", "a repeat of two charges' ωB97M-V single points, for the orbital between them, in PySCF (16 atoms): 292 s on 8 vCPUs (Intel Xeon)."]}